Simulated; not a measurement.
{"formula": "Ba2PtGe", "space_group": "R3m", "property": "Bader charges", "method": {"name": "r²SCAN+rVV10, with Bader's analysis of the density", "program": "our DFT code", "known_error": "In our tests on over 100 crystals, our DFT code's and VASP's mean charges of an element differed by 0.01 e in the median, and by about 0.3 e at most, in perchlorates, where our DFT code's match a calculation with all the electrons."}, "notes": ["A Bader charge is not an oxidation state: in a salt it's usually smaller, and in an alloy it also counts how the atoms share the space.", "Our own script averages the atoms' charges, and gives any maximum of the density on a bond between two like atoms of a non-metal or metalloid to those atoms.", "Electrons between the atoms, as in an electride, count as an atom's unless the density has a maximum there.", "The values leave out spin–orbit coupling."], "structure": {"cell": {"a": 4.469, "c": 26.478}, "sites": [["Ba", "3a", 0, 0, 0], ["Ba", "3a", 0, 0, 0.1579], ["Pt", "3a", 0, 0, 0.4123], ["Ge", "3a", 0, 0, 0.7456]], "relaxed_in": "r²SCAN+rVV10", "starting_structure": "a calculated one from the Alexandria database"}, "values": {"mean_charges_e": {"Ba": 0.9, "Pt": -1.28, "Ge": -0.52}, "mean_basin_volumes_Å3": {"Ba": 48.4, "Pt": 29.9, "Ge": 26.0}}, "ground_state": {"method": "r²SCAN+rVV10", "program": "our DFT code", "energy_above_hull_meV_per_atom": 87, "magnetic_order": "none"}, "run_times": {"this_property": ["Our DFT code, r²SCAN+rVV10 single point with Bader charges (4 atoms, 1,350 k-points): 30 s on 4 vCPUs (AMD EPYC)."]}}